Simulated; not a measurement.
{"formula": "Sc3Cu2Zn9", "space_group": "Immm", "property": "orbital make-up of the electronic states", "method": {"name": "r²SCAN, with Löwdin's projections of the states", "program": "our DFT code", "known_error": "In our tests on 61 crystals, our DFT code and VASP agreed within 0.05 eV on a centre and 1 point on a share nine times in ten, but another choice of orbitals often changes a share by 10 to 60% of itself, and typically moves a centre by 0.1 eV, or by 0.3 for an early metal's d and 0.7 for a metal's p."}, "notes": ["Our DFT code projects the states on free atoms' orbitals, made orthogonal by Löwdin's method, and our own script averages over energy, so counts and shares are approximate.", "A shell's centre is the mean energy of the middle 80% of its filled states, over all its element's atoms, and its marks are the means around their 10% and 90% points. Its count includes its share of the bonds, so a formally empty shell has one too.", "In our tests against measurement (in arXiv:1505.05245 and arXiv:2007.11150), r²SCAN put the d states of Zn and Cd 1.6 to 3.2 eV too high.", "Energies are from the Fermi level, and states are counted down to −12 eV, or −17 for Sc 3d and Zn 3d. A shell may have gaps between its marks, so its centre is a mean and needn't be a level. Weight in a distant band can pull a mark far out, and the centre too.", "Densities of states are of both spins, and are converged to about 5%, except beside narrow peaks and in dips. Those at the Fermi level are averaged over about 0.1 eV, so beside a steep edge they take in its tail.", "The d shell of Sc is wide enough to take in part of the neighbours' states, so its weight in the filled states and at the Fermi level can be too high."], "caution": "Some of these results are doubtful; see the notes after them.", "values": {"filled_shells": {"Sc 3d": {"electrons_per_atom": 2.2, "centre_eV": -1.67, "lower_mark_eV": -5.6, "upper_mark_eV": -0.2}, "Cu 3d": {"electrons_per_atom": 9.8, "centre_eV": -3.32, "lower_mark_eV": -4.1, "upper_mark_eV": -2.5}, "Zn 3d": {"electrons_per_atom": 10.0, "centre_eV": -7.45, "lower_mark_eV": -7.9, "upper_mark_eV": -6.9}}, "states_at_the_fermi_level_per_eV_per_atom": 0.49, "mean_states_per_eV_per_atom_in_ranges_from_the_fermi_level": {"−1.5 to 0 eV": 0.47, "−0.3 to 0 eV": 0.54, "0 to 0.3 eV": 0.46, "0 to 1.5 eV": 0.45}, "shares_at_the_fermi_level_percent": {"Sc 3d": 51, "Cu 3d": 3, "Zn 3d": 2, "the rest": 44}, "states_at_the_fermi_level_per_eV_per_atom_of_its_element": {"Sc 3d": 1.17, "Cu 3d": 0.096, "Zn 3d": 0.012}}, "structure": {"cell": {"a": 4.203, "b": 9.174, "c": 11.295}, "sites": [["Sc", "2a", 0, 0, 0], ["Sc", "4i", 0, 0, 0.2897], ["Cu", "4h", 0, 0.1563, 0.5], ["Zn", "2d", 0.5, 0, 0.5], ["Zn", "8l", 0, 0.2768, 0.1362], ["Zn", "8l", 0, 0.366, 0.3581]], "relaxed_in": "r²SCAN", "starting_structure": "a calculated one from the Alexandria database"}, "ground_state": {"method": "r²SCAN", "program": "our DFT code", "energy_above_hull_meV_per_atom": 29, "magnetic_order": "none"}, "notes_on_the_results": {"notes": ["Within 1.5 eV of the Fermi level the density of states, per eV and atom and averaged over about 0.1 eV, is highest (0.61) at +1.00 eV. Within 1.5 eV of the Fermi level it is lowest (0.36) at the lower end of that range.", "The rest of the states lies in shells that aren't named, such as most elements' outer s, or in no orbital, as between the atoms. At the Fermi level it is so large that the named shells are a poor description. Most metals' empty p shells aren't projected on, so their neighbours' counts and shares take in part of that weight."]}, "run_times": {"this_property": ["Our DFT code, r²SCAN single point with density of states (14 atoms, 9×9×9 k-mesh, 17×17×17 k-mesh for the density of states): 1.9 min on 16 vCPUs (AMD EPYC)."]}}